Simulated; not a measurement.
{"formula": "Fr2KAgF6", "space_group": "Fm-3m", "property": "refractive index and optical absorption", "method": {"name": "r²SCAN by independent particles, moved to HSE06's gap, without excitons, local fields, phonons or spin–orbit coupling", "program": "dft", "known_error": "We have no test on magnets, and in our tests on 54 other crystals with direct gaps over 1.2 eV, it missed the refractive index measured below the gap by 3% on average."}, "notes": ["The onsets share the error of HSE06's gap. We have no test on such magnets, and in our tests on 44 magnetic insulators of 3d metals HSE06 missed the measured gap by 0.7 eV on average.", "The remaining notes are on the crystal's structure and ground state.", "Nearly all the compounds of Fr from which the hull is built are copies of like elements' compounds, so a missing competing phase is likelier than usual.", "r²SCAN can choose the wrong magnetic order, or give one to a crystal that really has none."], "caution": "Some of these results are doubtful; see the notes after them.", "structure": {"cell": {"a": 9.295}, "sites": [["Fr", "8c", 0.25, 0.25, 0.25], ["K", "4a", 0, 0, 0], ["Ag", "4b", 0.5, 0.5, 0.5], ["F", "24e", 0.2758, 0, 0]], "relaxed_in": "r²SCAN", "starting_structure": "a guess, made by putting other elements into another crystal's structure, with its cell estimated from like compounds, by learned potentials and a fit to DFT's volumes"}, "values": {"refractive_index_at_long_wavelengths": 1.66, "electronic_permittivity": 2.74, "refractive_index_at_589_nm": 1.7, "abbe_number": 16, "onset_of_direct_absorption_at_1_per_μm_eV": 3.08, "onset_above_band_gap_eV": 0.0, "onset_of_direct_absorption_at_10_per_μm_eV": 3.1, "direct_absorption_at_589_nm_per_μm": 0, "efficiency_of_an_ideal_solar_cell_0.5_μm_thick_by_direct_absorption_percent": 1.1}, "ground_state": {"method": "r²SCAN", "program": "dft", "energy_above_hull_meV_per_atom": 0, "magnetic_order": "antiferromagnetic"}, "notes_on_the_results": {"notes": ["Every transition is moved up by 1.54 eV, which makes the least direct gap 3.08 eV, as in HSE06. That is also its band gap.", "The transition across r²SCAN's least direct gap is weak: its Kane energy 2|p|²/m is 0.01 eV, as a mean over polarisations. The first transition at that point whose mean Kane energy is 1 eV or more lies 2.38 eV higher. But absorption is strong just above that gap, so the transition across the least direct gap doesn't describe the edge.", "Up to 10 eV, the mean ε₂, smoothed by 0.1 eV, has peaks of 2.5 at 4.6 eV and 8.2 at 5.5 eV.", "Sunlight (AM1.5G) offers 1.5 mA/cm² above the band gap of 3.08 eV, of which a film 500 nm thick on a mirror, with no reflection at its front, absorbs 0.4. With only the radiative loss of a perfect absorber with that gap, a film's efficiency would be 1.1%. That is as uncertain as the absorption near the edge.", "The shift exceeds the gap that it corrects, so the strength of the absorption near the edge is uncertain. Where that absorption is strong, the index is uncertain too, even at long wavelengths. In a magnet one shift for all transitions is crude, and those within an ion's own shell, which colour many such crystals, are missing. Its magnetic order, with its orbitals, has less symmetry than the given structure, and so adds to any difference between polarisations. Domains, or warmth, would average that part out.", "The order of its spins splits polarisations that the given structure makes alike, so the spread of the onsets is unsure, and the birefringence may owe something to that order.", "The remaining notes are on the crystal's structure and ground state.", "Without a U, the gap in r²SCAN of a compound with moments on an open d shell can be several times too narrow."]}, "run_times": {"this_property": ["HSE06 single point with band energies (20 atoms, 16 k-points, bands at 2 k-points, spin-polarised): 55 s on 32 vCPUs (Intel Xeon).", "r²SCAN single point with independent-particle optics, 2 runs (20 atoms, 108 k-points, spin-polarised): 18 s (1 k-point for the optics, 33 empty bands) and 4.9 min (78 empty bands, k·p interpolation between the k-points) on 16 vCPUs (AMD EPYC).", "Together these used 1.9 vCPU-hours."]}}